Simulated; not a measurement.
{"formula": "CrTiO3(OH)", "space_group": "Pmc2_1", "property": "magnetic ordering temperature, exchange couplings and magnons", "method": {"name": "r²SCAN+U (U = 1 eV on Cr and 1.4 eV on Ti) fit to collinear orders' energies, with a classical Monte Carlo", "program": "The DFT code and UppASD 6.0.2", "known_error": "On oxides and fluorides with a U it was mostly too low, and came within a quarter of the measured ordering temperature for 7 of 9 in our first test but only 1 of 11 in a second, where it gave 0.1 to 2 times the measured one, and it was far too high for a ferromagnetic iodide."}, "notes": ["These values belong to the calculated collinear order, which may well not be the real one, and another order would have others.", "The couplings are from the energies of collinear orders, with the relaxed crystal held. 17 runs were made, in cells of up to 28 atoms. The k-meshes have 32 to 64 points.", "The model leaves out anisotropy, which can hold a collinear order against a small gain.", "The Curie–Weiss temperature is much rougher than an ordering temperature, and can have the wrong sign where couplings compete.", "A coupling's neighbours are the number of such pairs that an atom of its first site has, on average.", "With the same couplings, quantum spins S would have mean-field and Curie–Weiss temperatures (S + 1)/S times as large as these classical ones.", "With a U the couplings and magnons may still be too strong. Classical spins order too low, which can hide that in the temperature.", "The remaining notes are on the crystal's structure and ground state.", "In our tests on oxides, the gap in r²SCAN with a U missed measured ones by 0.5 eV on average, and was about as often too wide as too narrow.", "r²SCAN+U can choose the wrong magnetic order, or give one to a crystal that really has none."], "caution": "Some of these results are doubtful; see the notes after them.", "structure": {"cell": {"a": 2.948, "b": 4.72, "c": 9.737}, "sites": [["Cr", "2a", 0, 0.2077, 0], ["Ti", "2b", 0.5, 0.302, 0.2829], ["O", "2a", 0, 0.084, 0.3582], ["O", "2a", 0, 0.4509, 0.168], ["O", "2b", 0.5, 0.0152, 0.1031], ["O", "2b", 0.5, 0.4163, 0.9139], ["H", "2b", 0.5, 0.1895, 0.6124]], "relaxed_in": "r²SCAN+U (U = 1 eV on Cr and 1.4 eV on Ti)", "starting_structure": "a calculated one, made by putting other elements into a structure from the Materials Project or the Crystallography Open Database and relaxing it with the learned potential PET-OMat"}, "values": {"neel_temperature_K": null, "mean_field_temperature_K": null, "curie_weiss_temperature_K": -26, "model_keeps_the_order": false, "magnon_bandwidth_meV": null, "mean_spins_with_what_they_induce_μB": {"Cr": 3.0}, "chief_couplings": [{"pair": "Cr–Cr", "distance_Å": 2.95, "neighbours": 2, "spins": "opposed", "J_meV": -4.41}, {"pair": "Cr–Cr", "distance_Å": 4.72, "neighbours": 2, "spins": "opposed", "J_meV": 0.27}, {"pair": "Cr–Cr", "distance_Å": 5.25, "neighbours": 2, "spins": "parallel", "J_meV": 0.27}, {"pair": "Cr–Cr", "distance_Å": 5.56, "neighbours": 4, "spins": "parallel", "J_meV": 0.06}, {"pair": "Cr–Cr", "distance_Å": 5.6, "neighbours": 2, "spins": "opposed", "J_meV": 0.04}, {"pair": "Cr–Cr", "distance_Å": 6.02, "neighbours": 4, "spins": "opposed", "J_meV": 0.06}, {"pair": "Cr–Cr", "distance_Å": 6.33, "neighbours": 4, "spins": "parallel", "J_meV": 0.1}]}, "ground_state": {"method": "r²SCAN+U", "program": "dft", "energy_above_hull_meV_per_atom": 15, "magnetic_order": "antiferromagnetic"}, "notes_on_the_results": {"notes": ["They are fitted to E = −Σ J e·e over pairs of unit vectors, so a positive J favours parallel spins. There are 7 couplings, out to 6.3 Å, which take in those of longer bonds. The fit has no separate term for one bond within that reach, at 5.90 Å, so its coupling is either missing or taken in by others. The model lacks a coupling between spins two steps apart along a row of neighbours, at 5.9 Å, which no order in a merely doubled cell can show. The fit misses the energies by 0.00 meV per spin, where those energies span 9.5 meV per spin.", "All of one atom's couplings add up to: Cr +9.16 meV. In such a sum each counts as positive where it favours this order. In the model, parallel spins lie 8.0 meV per spin above this order, with the structure held.", "Cooled in UppASD, the model ends in a spiral or canted state, 0.07 meV per spin below this order. That gain is 1.5% of the cooled state's energy. In that state the Cr–Cr pairs at 4.72 Å that are opposed in this order have a mean cosine of +0.50, and the Cr–Cr pairs at 5.56 Å that are parallel in this order have a mean cosine of −0.50.", "In a classical Monte Carlo (UppASD) the cooled state orders at 9.1 K, against 36 K in mean field. Since that state isn't the collinear order that was calculated, neither of its temperatures is given as a value. In one direction its order has next to no stiffness, since its layers or chains are hardly coupled or since couplings cancel, and a lone layer or chain of such spins never quite orders. So the Monte Carlo's figure is only an estimate: the temperature at which the order spreads across the finite sample that was simulated, or across one of its layers. Whether and where the real crystal orders would depend on its anisotropy and on quantum fluctuations, which are left out."]}, "run_times": {"this_property": ["r²SCAN+U single point, 17 runs (spin-polarised): from 20 s (14 atoms, 64 k-points) to 55 s (28 atoms, 32 k-points) on 4 vCPUs (Intel Xeon), summing to 11 min.", "UppASD, classical Heisenberg Monte Carlo temperature scan with the model's ground state (4 spins and 40 couplings per cell, supercells of some thousands of spins): 31 s on 16 vCPUs (AMD EPYC).", "Together these used 51 vCPU-minutes."]}}